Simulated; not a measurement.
{"property": "adsorption energy", "adsorbate": "InCl3", "adsorbate_name": "indium trichloride", "adsorbate_formula": "Cl3In", "surface": "bare NiAl(110)", "series": ["Adsorption of the compounds MCl3 on bare NiAl(110), changing the central atom M", "Adsorption of InCl3 on bare silicides and aluminides, changing the compound"], "definition": "The energy of the slab with one adsorbate, less those of the relaxed clean slab and the free adsorbate, so that a negative one means binding. It has no zero-point, thermal or spin–orbit term.", "method": "Plane-wave PAW DFT, with a dipole correction and Gaussian smearing of 0.2 eV, extrapolated to none. r²SCAN+rVV10 relaxed the slabs at a cutoff of 570 eV with a shifted 2×2 mesh, and their energies are single points with a Γ-centred 3×3 mesh. rev-vdW-DF2 and vdW-DF2 each relaxed the lowest structure and its references again, with no search of its own (so a looser form may be lower in it) and with the slab scaled to its own lattice, at 510 eV (570 for vdW-DF2). The free adsorbate is in a box, at Γ with 0.01 eV of smearing. The DFT code's cutoffs are the middle of a smooth edge, and its single points have its search for lower electronic states. The slab's runs have no spin.", "slab": "The slab was cut from the bulk crystal, with 4 atomic layers. The lowest 2 are held at the bulk's places. Its cell has 32 Ni and 32 Al, and one adsorbate on one side, which is 1.08 per nm².", "search": "The learned potential PET-MAD with D3 and another learned potential proposed poses from 208 starts and 48 further moves. DFT took a few steps in 10 trials, and went on to relax 5. The search was for the whole molecule, and didn't look for its reactions, whose products may lie much lower. Starts were put in contact, so a barrier may lie between the gas and a structure here.", "known_errors": "Against 16 measured energies of NH₃ and small organic molecules on Cu, Ag, Au and Pt, r²SCAN+rVV10 failed our check. It missed them by 0.22 eV on average (31% of their mean), always binding too strongly, and changes between like cases by 0.22 eV (42%). The other methods' errors in the energies were 11% in rev-vdW-DF2, 34% in vdW-DF2 and 55% in RPBE (4 cases). None of those adsorbates had Cl or In. Against the RPA on its own structures, on Cu, Ru, Mo and TiN, r²SCAN+rVV10 bound molecules more strongly by 0.42 eV on average (44%, in 38 cases), and atoms and radicals by 0.45 eV (12%, in 17). rev-vdW-DF2 did so by 21% and 13%. In 70 random cases, two searches that were at least as thorough as this one differed by over 0.05 eV in five (by up to 1.2 eV, or about 50%), and in a sixth only one of them found a minimum with the molecule whole. So a lower structure is missed in a few per cent or more. In 25 cases, 1.3 to 2 times the area moved the energy by 0.02 eV on average (1%), and 0.19 at most. On ten metallic faces two more held layers moved CO's and O's energies by 0.06 eV on average (2%), and by 0.13 at most.", "notes": ["The energies count from a single molecule, but its vapour can be largely dimers or larger clusters, from which it would bind less strongly."], "adsorption_energy_eV": {"r²SCAN+rVV10": -2.58, "rev-vdW-DF2": -2.44, "vdW-DF2": -2.03}, "agreement": "The 3 functionals agree on the sign. They span 0.55 eV, or 21% of r²SCAN+rVV10's value.", "log10_of_the_desorption_rate_per_s": {"about": "Only an estimate, which takes the binding energy for the barrier. Its prefactor of 1e16 per second is assumed, and could be off by two or three powers of ten. Each 0.1 eV of error in the energy is about another, and r²SCAN+rVV10 mostly binds too strongly, so the true rate is probably higher, and may lie outside the range. A reaction may come first.", "150 °C": {"r²SCAN+rVV10": -15, "range_over_the_functionals": [-15, -8]}, "300 °C": {"r²SCAN+rVV10": -7, "range_over_the_functionals": [-7, -2]}}, "in_r²SCAN+rVV10": {"geometry": {"about": "A bond here is a distance within 0.4 Å of the sum of two covalent radii, or 0.3 Å with H.", "binding": "Its In is bonded to 1 Ni of the surface; 2 of its Cl are each bonded to 1 Al of the surface.", "bonds_to_the_surface": {"adsorbate In (which had bonds to 3 Cl) to surface Ni": {"ang": [2.45], "bond_index_ICOBI": [0.33]}, "adsorbate Cl (which had bonds to 1 In) to surface Al": {"ang": [2.32, 2.32], "bond_index_ICOBI": [0.53, 0.53]}}, "height_of_its_lowest_In_over_the_outermost_Al_and_Ni_ang": 2.32, "its_most_changed_bonds_free_and_adsorbed_ang": {"In–Cl": [[2.298, 2.637], [2.298, 2.636], [2.298, 2.316]]}, "angles_free_and_adsorbed_deg": {"at its bonded In": [[120.0, 120.0, 120.0], [96.5, 103.0, 103.2]]}, "largest_move_in_the_slab_but_for_H_ang": {"Al": 0.19}, "shortest_distance_to_its_periodic_images_ang": 6.97}, "parts_of_the_energy_eV": {"straining_the_slab": 0.24, "straining_the_adsorbate": 1.98, "joining_the_two_in_those_shapes": -4.8}, "rVV10's_term_within_the_whole_eV": -0.45, "bader_charges_e": {"net_on_the_adsorbate's_atoms": -0.94, "at_its_closest_bonds_before_and_after": {"adsorbate In (which had bonds to 3 Cl)": [1.62, 1.14], "surface Ni": [-1.81, -1.97], "adsorbate Cl (which had bonds to 1 In)": [-0.54, -0.76], "surface Al": [1.51, 1.82]}}, "dipole_of_the_free_adsorbate_debye": 0.0, "work_function_clean_and_covered_eV": [4.87, 5.72], "d_band_centre_of_the_clean_site_from_the_fermi_level_eV": {"Ni": -1.65}, "vibrations": {"about": "Harmonic and unscaled. The slab is fixed but for atoms bonded to the adsorbate (unless 6.5 or more times as heavy as their partner), so some modes are partly the slab's. The zero-point change is with all of it fixed. The adsorbed list has only modes with over 12% of their kinetic energy on the adsorbate, so it may lack the In–Ni and Al–Cl stretching against the surface, in which mostly the slab's lighter atom moves. Modes against the surface are rough, and those under 100 cm⁻¹ aren't listed.", "free_per_cm": [392, 392, 344], "adsorbed_per_cm": [373, 333, 320, 273, 184, 180, 160, 157, 126, 116], "change_of_zero_point_energy_on_adsorption_eV": 0.01}, "other_relaxed_structures": [{"binding": "Its In is bonded to 1 Al and 2 Ni of the surface; 2 of its Cl are each bonded to 1 Al of the surface.", "closest_bonds": ["adsorbate In (which had bonds to 3 Cl) to surface Ni, 2.59 Å", "adsorbate Cl (which had bonds to 1 In) to surface Al, 2.29 Å"], "energy_from_the_same_zero_eV": -2.47}, {"binding": "It is split into Cl2In (bonded to the surface's Al and Ni) and Cl (bonded to the surface's Al and Ni). Within the adsorbate 1 In–Cl bond opened.", "energy_from_the_same_zero_eV": -2.57}], "structure": {"about": "In Å, from the slab's nearest atom, with z along the outward normal.", "cell_ang": [[11.43, 0.0, 0.0], [-5.715, 8.082, 0.0], [0.0, 0.0, 27.0]], "adsorbate": ["In -1.67 -2.02 2.04", "Cl 0.07 -0.06 2.32", "Cl -2.79 -2.02 4.06", "Cl 0.06 -3.99 2.32"], "nearest_atoms_of_the_slab": ["Al 0.00 0.00 0.00", "Al 0.00 -4.06 0.00", "Ni -1.50 -2.03 -0.40", "Al -2.90 0.02 -0.24", "Al -2.90 -4.07 -0.24", "Ni -4.32 -2.03 -0.39", "Ni 1.47 -2.03 -0.42", "Ni 1.43 2.01 -0.42", "Ni 1.43 -6.06 -0.42", "Ni -1.45 -6.06 -0.41", "Ni -1.45 2.01 -0.41", "Al 2.88 0.00 -0.20", "Al 2.88 -4.05 -0.20"]}}, "as_the_other_functionals_relaxed_it": {"rev-vdW-DF2": {"lattice_longer_by_percent": 0.8, "bond_from_its_In_to_Ni_ang": 2.47}, "vdW-DF2": {"lattice_longer_by_percent": 2.8, "bond_from_its_In_to_Ni_ang": 2.57}}, "orbital_levels_from_the_vacuum_eV": {"about": "An empty level within 1.2 eV of the vacuum is left out.", "r²SCAN+rVV10": {"free_adsorbate": {"highest_filled": -8.33, "lowest_empty": -3.54}}}, "runs_below": "They are those on the slab with its adsorbate, and any that ran out of memory. The references' had like inputs, and are left out with their warnings. The first steps were stopped after six on purpose, which the DFT code can call a failure.", "run_times": ["relaxations with a learned potential, and not DFT (68 atoms): 14 s on one shared H100.", "search for poses with the learned potential PET-MAD-S 1.6.0 and D3 (68 atoms): 381 s on 16 vCPUs (Intel Xeon).", "r²SCAN+rVV10 first steps from several poses in the DFT code, 3 runs (68 atoms): 164 to 469 s each on 8 vCPUs (AMD EPYC, Intel Xeon).", "r²SCAN+rVV10 relaxation, 3 runs (68 atoms): 51 to 152 s each on 8 vCPUs (AMD EPYC, Intel Xeon).", "r²SCAN+rVV10 forces at displaced structures, for vibrations, in the DFT code, 2 runs (68 atoms): 2,491 to 4,716 s each on 8 vCPUs (Intel Xeon).", "r²SCAN+rVV10 single point, 5 runs (68 atoms): 490 to 1,334 s each on 8 vCPUs (Intel Xeon).", "rev-vdW-DF2 relaxation (68 atoms): 185 s on 8 vCPUs (Intel Xeon).", "rev-vdW-DF2 single point (68 atoms): 51 s on 8 vCPUs (AMD EPYC).", "vdW-DF2 relaxation (68 atoms): 132 s on 8 vCPUs (AMD EPYC).", "vdW-DF2 single point (68 atoms): 117 s on 8 vCPUs (Intel Xeon)."]}